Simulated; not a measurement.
{"formula": "SrCaNF", "space_group": "R3m", "property": "point defect", "of": {"defect": "N on F's site"}, "method": {"name": "HSE06 supercell at one k-point, with the atoms held where r²SCAN left them after a search in PBEsol, and corrected for its size", "program": "VASP 6.6.1, with our DFT code for the band gap and the permittivities, and pydefect 0.10.1 for the correction", "known_error": "This sort of defect wasn't checked systematically, but donors' levels deeper than 0.1 eV were 0.3 eV from measured ones on average, and anion vacancies' 0.5 eV; it binds localised holes less deeply than our study in r²SCAN, by up to 2 eV in the widest gaps."}, "notes": ["Charges from 0 to −2 were calculated, in a supercell of 48 atoms whose images lie 9.6 Å apart. There, at one mean-value k-point, away from Γ, VASP relaxed eight defect structures with PBEsol, and then, with r²SCAN, the best at each charge that the defect held. A relaxation stops, often at its first step in the second functional, once it is predicted to gain under 4 meV more in the first or 8 meV in the second, and that gain is counted. One that runs out of steps may have up to 50 meV left. The size correction (after Kumagai and Oba) uses a static permittivity of 12 to 22 by axis.", "Only the nearest neighbours are listed, so longer bonds may be left out.", "The remaining notes are on the crystal's structure and ground state.", "The gap in r²SCAN is typically 20 to 30% too narrow, by our tests."], "caution": "Some of these results are doubtful; see the notes after them.", "structure": {"cell": {"a": 3.644, "c": 17.791}, "sites": [["Sr", "3a", 0, 0, 0], ["Ca", "3a", 0, 0, 0.4805], ["N", "3a", 0, 0, 0.7462], ["F", "3a", 0, 0, 0.2378]], "relaxed_in": "r²SCAN", "starting_structure": "a calculated one from the Open Quantum Materials Database"}, "values": {"host_band_gap_eV": 2.85, "stable_charges": [0, -1, -2], "further_charges_may_be_stable": true, "transition_levels": [{"charges": "0/-1", "above_valence_band_eV": null, "below_conduction_band_eV": null}, {"charges": "-1/-2", "above_valence_band_eV": 1.25, "below_conduction_band_eV": 1.6}]}, "ground_state": {"method": "r²SCAN", "program": "our DFT code", "energy_above_hull_meV_per_atom": 21, "magnetic_order": "none"}, "notes_on_the_results": {"notes": ["VASP then ran HSE06 on three of the defect's structures and on the perfect cell, with the atoms held. Those are the states that were stable in r²SCAN or might become so, and the hybrid hasn't tested any other charge. The valence-band top is the perfect cell's highest level, moved by r²SCAN's step from its k-point to the true top, and the gap of 2.9 eV is HSE06's by our DFT code.", "As the Fermi level rises through the gap, the defect's charge goes from 0 to −1, then −2. (0/−1) isn't settled: at a charge of 0, a further hole may well be held like the one before it, but this method can't show by how much. (−1/−2) lies 1.25 eV above the valence-band top and 1.60 eV below the conduction-band bottom. It isn't known whether the defect can turn positive.", "Counting from the valence-band top, the study from r²SCAN's energies, in the same gap, has (0/−1) not settled; (−1/−2) at 1.30 eV. That study's energy at a charge of −1 isn't plain r²SCAN's, whose self-interaction tends to spread a carrier. The trapped hole's energy is taken from its orbital, as calculated in the same structure without that carrier.", "At a charge of −2, it has 3 Ca at 2.48 Å and 3 Sr at 2.61 Å, where F had 3 Ca at 2.65 Å and 3 Sr at 2.70 Å. At a charge of −1, with one unpaired electron and 79% of the atoms' spin on one N, it has 3 Ca at 2.54 Å and 3 Sr at 2.67 Å, where F had 3 Ca at 2.65 Å and 3 Sr at 2.70 Å.", "With self-interaction taken out, the study in r²SCAN traps a hole 1.30 eV from the valence-band top, at a charge of −1. Methods can differ by half an eV or more on such a carrier, even on one structure.", "HSE06 often makes so wide a gap too narrow, by a few tenths of an eV or, in the widest, by over 2 eV, so levels may lie further from one edge or both than is given, and one just inside the true gap may be missed."]}, "run_times": {"this_property": ["Our DFT code, r²SCAN single point (4 atoms, 196 k-points): 6 s on 4 vCPUs (Intel Xeon).", "Our DFT code, HSE06 single point with band energies (4 atoms, 196 k-points, bands at 2 k-points): 16 s on 16 vCPUs (AMD EPYC).", "Our DFT code, r²SCAN single point with band energies (4 atoms, 256 k-points, bands at 4 k-points): 6 s on 4 vCPUs (Intel Xeon).", "Our DFT code, r²SCAN DFPT Γ-point phonons, permittivity and Born charges with their ground state (4 atoms, 242 k-points, further k-points of its own for the field's response): 27 s on 4 vCPUs (Intel Xeon).", "pydefect, finite-size charge corrections, 14 runs: 1 to 4 s each on 4 vCPUs, summing to 30 s.", "Its runs, timed or not, include those on the perfect crystal, and the semilocal search for the defect's structures."]}}